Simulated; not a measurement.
{"formula": "Bi3SbO7", "space_group": "P-1", "property": "point defect", "of": {"defect": "Cr on Sb's site", "site": ["Sb", "1a", 0, 0, 0]}, "method": {"name": "r²SCAN supercell at one k-point, searched from several starting structures in PBEsol, relaxed in VASP, given its energies by single points in our DFT code, corrected for its size, and set against HSE06's band edges", "program": "VASP 6.6.1 for the supercells' structures, with our DFT code for their energies, our DFT code for the band edges and the permittivity, and pydefect 0.10.1 for the correction", "known_error": "Twenty-nine levels of Ti to Cu, nearly all in tetrahedral semiconductors, were 0.2 eV from measured ones on average, but both in gaps of over 3.5 eV were 0.8 too high; formation energies were 0.5 eV off for Schottky and Frenkel pairs, nearly all in halides, and a like calculation of neutral oxygen vacancies was 0.8 eV off. All those tests but the oxygen vacancies' had VASP's energies for the supercells, and not our DFT code's. The cells weren't relaxed again in our DFT code, which would usually change the energies only slightly. A capture's relaxation and emission peak are more sensitive to that."}, "notes": ["Only the nearest neighbours are listed, so longer bonds may be left out. In such a compound of Bi, HSE06's gap may be too wide as well as too narrow, and the levels' depths err with it. The edges' error also passes into the formation energies of charged states, and of those with a shallow or localised carrier.", "The remaining notes are on the crystal's structure and ground state.", "With spin–orbit coupling a gap in r²SCAN is usually too narrow, so it needn't be nearer the real one than the gap without."], "caution": "Some of these results are doubtful; see the notes after them.", "structure": {"cell": {"a": 6.643, "b": 7.032, "c": 7.62, "alpha": 73.5, "beta": 89.24, "gamma": 75.84}, "sites": [["Bi", "2i", 0.2611, 0.543, 0.3678], ["Bi", "2i", 0.2647, 0.4962, 0.8777], ["Bi", "2i", 0.4883, 0.009, 0.2557], ["Sb", "1a", 0, 0, 0], ["Sb", "1b", 0, 0, 0.5], ["O", "2i", 0.0942, 0.9279, 0.2687], ["O", "2i", 0.1118, 0.7026, 0.6189], ["O", "2i", 0.1141, 0.7017, 0.0355], ["O", "2i", 0.2738, 0.0576, 0.524], ["O", "2i", 0.2741, 0.0499, 0.9424], ["O", "2i", 0.4703, 0.3775, 0.1839], ["O", "2i", 0.4722, 0.3381, 0.6371]], "relaxed_in": "r²SCAN", "starting_structure": "a measured one from the Crystallography Open Database"}, "values": {"host_band_gap_eV": 3.53, "stable_charges": [1, 0, -1, -2], "transition_levels": [{"charges": "+1/0", "above_valence_band_eV": 0.83, "below_conduction_band_eV": 2.69}, {"charges": "0/-1", "above_valence_band_eV": 1.38, "below_conduction_band_eV": 2.15}, {"charges": "-1/-2", "above_valence_band_eV": 1.69, "below_conduction_band_eV": 1.83}], "formation_energy_with_fermi_level_at_valence_band_top_eV": {"+1": 0.31, "0": 1.14, "-1": 2.52, "-2": 4.21}, "formation_energy_with_fermi_level_in_mid_gap_eV": 0.68, "growth_for_these_energies": {"favours_the_defect": "most", "chemical_potentials_from_elements_at_0_K_eV": {"Cr": -3.97, "Sb": -2.4}, "in_equilibrium_with": ["solid Cr₂O₃ from the Materials Project", "solid Bi₈CrO₁₅", "solid Bi₆Cr₂O₁₅ from the Materials Project"]}, "unpaired_electrons": {"+1": 0, "0": 1, "-1": 2, "-2": 3}, "capture_of_a_carrier": {"charge_before": -1, "captures": "electron", "zero_phonon_line_eV": 1.83, "relaxation_energy_eV": null, "mean_phonon_energy_meV": null, "huang_rhys_factor": null, "classical_barrier_to_nonradiative_capture_eV": null, "emission_peak_if_radiative_eV": null, "emission_width_at_300_K_eV": null}}, "ground_state": {"method": "r²SCAN", "program": "our DFT code", "energy_above_hull_meV_per_atom": 0, "magnetic_order": "none"}, "notes_on_the_results": {"notes": ["Charges from +1 to −3 were calculated, in a supercell of 66 atoms whose images lie 10.0 Å apart. There, at one mean-value k-point, away from Γ, VASP relaxed 29 defect structures with PBEsol, and then, with r²SCAN, the best at each charge that the defect held. A relaxation stops, often at its first step in the second functional, once it is predicted to gain under 4 meV more in the first or 8 meV in the second, and that gain is counted. One that runs out of steps may have up to 50 meV left. The size correction (after Kumagai and Oba) uses a static permittivity of 18 to 54 by axis. Of two sites it is on the one that is lowest at a charge of +1, by 0.09 eV in PBEsol. Its other charges were started only there, and on another site its levels may differ.", "Aligned by the mean electrostatic potential, HSE06's valence-band top lies 0.51 eV below r²SCAN's, and its conduction-band bottom 0.22 eV above r²SCAN's, whose gap is 2.80 eV with the supercell's settings. These values leave out spin–orbit coupling, which narrows the ground state's gap by 0.25 eV. Unless it is said below, a deep level stays put while those edges move, so its depth changes by that edge's shift.", "The formation energies and levels are from single points in our DFT code with r²SCAN, at the same k-point, on the structures that VASP relaxed: the perfect cell's and the defect's at charges of +1, 0, −1, −2 and −3. The elements' energies are our DFT code's too, as the chemical potentials are. The structures, the spins, the orbitals that decide which states count and the relaxation that follows a capture are VASP's. So are r²SCAN's own gap and band edges above, and the energy by which the perfect crystal traps a carrier, which therefore compares only roughly with the energies here.", "At a charge of +1, it has 6 O at 1.70 to 2.16 Å, where Sb had 6 O at 1.96 to 2.03 Å. At a charge of 0, with one unpaired electron and 74% of the atoms' spin on one Cr, it has 6 O at 1.76 to 1.99 Å, where Sb had 6 O at 1.96 to 2.03 Å. At a charge of −1, with two unpaired electrons and 89% of the atoms' spin on one Cr, it has 6 O at 1.87 to 2.01 Å, where Sb had 6 O at 1.96 to 2.03 Å. At a charge of −2, with three unpaired electrons and 95% of the atoms' spin on one Cr, it has 6 O at 1.99 to 2.03 Å, where Sb had 6 O at 1.96 to 2.03 Å.", "At a charge of −1 the defect can capture an electron from the conduction-band bottom, which frees 1.83 eV. The energy that the atoms then give to phonons is too sensitive to the small forces that were left on the initial structure, so it isn't given, and nor is what follows from it. Any error in HSE06's gap passes into these energies. Transitions within Cr's own d or f shells weren't calculated. The electron is taken from its band's edge, though by this method it first traps itself in this crystal, by perhaps 0.17 eV, which would lower the zero-phonon line by as much.", "At a charge of −3 at least one starting structure didn't settle, or rearranged the whole cell, and is left out. Where Cr has a partly filled d or f shell, its levels are less sure, since r²SCAN misplaces such a shell.", "With the Fermi level at the valence-band top, the formation energy is 10.66 eV at a charge of −3. By these runs that charge is never stable, and in a larger cell the defect may not keep it.", "O₂ is taken as no richer than at 1000 K and 1 bar, and all else is at 0 K. With the Fermi level less than 1.42 eV below the conduction-band bottom its energy is below zero, so it would form until it had pushed the Fermi level back.", "The remaining notes are on the crystal's structure and ground state.", "Without spin–orbit coupling, a wide gap in r²SCAN of an oxide of Bi is typically within about 10% of the measured edge of absorption."]}, "run_times": {"this_property": ["Our DFT code, r²SCAN single point (22 atoms, 36 k-points): 13 s on 4 vCPUs (Intel Xeon 6975P-C).", "Our DFT code, HSE06 single point with band energies (22 atoms, 36 k-points, bands at 3 k-points): 4.4 min on 16 vCPUs (AMD EPYC).", "Our DFT code, r²SCAN single point with band energies (22 atoms, 60 k-points, bands at 4 k-points): 10 s on 16 vCPUs (AMD EPYC).", "Our DFT code, r²SCAN DFPT Γ-point phonons, permittivity and Born charges with their ground state (22 atoms, 48 k-points, further k-points of its own for the field's response): 2.1 min on 16 vCPUs (AMD EPYC).", "pydefect, finite-size charge corrections, 30 runs: 2 to 4 s each on 4 vCPUs (AMD EPYC), summing to 68 s.", "Our DFT code, r²SCAN single point, 6 runs (66 atoms, 1 k-point): from 31 s (charged cell) to 94 s on 4 vCPUs (Intel Xeon), summing to 5.7 min.", "Its runs, timed or not, include those on the perfect crystal, and any on an element, but not those behind its hull of competing phases."]}}